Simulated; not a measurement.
{"formula": "Na2C2O4", "space_group": "P2_1/c", "property": "lattice thermal conductivity", "of": {"temperature_K": 600}, "method": {"name": "the phonons' Boltzmann equation with three-phonon, four-phonon and isotope scattering, and wave-like tunnelling between branches, on forces from r²SCAN", "program": "The DFT code, phono3py 4.13 and FourPhonon 1.3, with our own scripts for the force constants", "known_error": "In our tests near 300 K, some in PBEsol, crystals that were too anharmonic for this method or had imaginary modes came out at 0.3 to 4 times the measured value."}, "notes": ["An element's sites are numbered in the order in which the structure lists them.", "Wavevectors q are in the reciprocal axes of the conventional cell.", "The remaining notes are on the crystal's structure and ground state.", "The gap in r²SCAN is typically 20 to 30% too narrow, by our tests."], "caution": "Some of these results are doubtful; see the notes after them.", "values": {"conductivity_W_per_m_K": null}, "structure": {"cell": {"a": 3.435, "b": 5.245, "c": 10.347, "beta": 92.44}, "sites": [["Na", "4e", 0.2005, 0.0565, 0.1439], ["C", "4e", 0.3851, 0.0429, 0.4361], ["O", "4e", 0.2752, 0.2292, 0.9301], ["O", "4e", 0.3276, 0.6224, 0.8496]], "relaxed_in": "r²SCAN", "starting_structure": "a measured one from the Crystallography Open Database"}, "ground_state": {"method": "r²SCAN", "program": "dft", "energy_above_hull_meV_per_atom": 22, "magnetic_order": "none"}, "notes_on_the_results": {"notes": ["The conductivity isn't settled, since the calculation gives its phonons a mean width of 20.4% of their frequencies, counting none as over 100%, which is too wide for the method, whose limit is 8%. That width may be the method's error, since the crystal has stiff bonds, with phonons up to 1739 cm⁻¹, and where such bonds swing, as in a molecular ion, this method can overstate four-phonon scattering. Without four-phonon scattering, whose calculated rates are unsure once they are so high, the mean width would be 4.1%. The fitted force constants give no imaginary phonon.", "The solution itself came to 1.04 W/(m K), as a mean over directions. That and the figures below may be far off, and count as no values. In our tests, crystals that were too anharmonic mostly came out at 0.4 to 0.9 times their measured conductivities, but CuI at 4 times. The force constants were fitted to the forces in 86 randomly displaced supercells, with Born charges found by perturbation theory with r²SCAN.", "By direction, the solution came to 0.90 W/(m K) along a, 1.14 along b and 1.06 along c, and its principal values are 0.82, 1.14 and 1.16. The lowest lies 30° from a.", "The heat capacity is 2.97 MJ/(m³ K). In displacements as large as classical thermal motion's, the cubic forces are 20% of the harmonic ones. The strongest bonds set that figure, which says little of a loosely held atom. Over all the modes, most of which carry little heat, the phonons' widths are on average 20.4% of their frequencies, and would be 4.1% without four-phonon scattering. Four-phonon collisions make 49% of the scattering of those that carry the heat.", "Half of the heat is carried by phonons below 55 cm⁻¹, and nine tenths below 161, in a spectrum that reaches 1739 and whose widest gap runs from 883 to 1332. Half is carried by free paths of over 3.2 nm, in modes that hold 0.65% of the heat capacity. Half is carried by phonons that are faster than 2.8 km/s, and half by those that live longer than 1.1 ps. These medians follow whichever modes still carry the heat, so more scattering can raise them.", "By frequency, in steps of 50 cm⁻¹ from zero, the shares of the heat are 45, 32, 11, 3, 3 and 2%, with 4% above 300. By branch, counted from the lowest at each wavevector, the first 6 carry 34, 21, 17, 7, 5 and 1%, and the other 42 together 15%.", "These are the 8 modes with the largest shares of the heat on this mesh of 585 wavevectors, each with its number of equivalent wavevectors, its frequency, speed and lifetime, and their joint share: branch 1 at q = (0, 0, 1/5), ×2, 15 cm⁻¹, 3.4 km/s, 21 ps, 6.1%; branch 1 at q = (1/13, 0, 0), ×2, 20 cm⁻¹, 3.9 km/s, 12 ps, 5.8%; branch 1 at q = (1/13, 0, −1/5), ×2, 26 cm⁻¹, 4.5 km/s, 5.1 ps, 2.7%; branch 2 at q = (0, 0, 1/5), ×2, 19 cm⁻¹, 2.9 km/s, 9.0 ps, 1.9%; branch 2 at q = (1/13, 1/9, 0), ×4, 29 cm⁻¹, 3.4 km/s, 3.3 ps, 1.9%; branch 2 at q = (0, 1/9, 0), ×2, 22 cm⁻¹, 3.2 km/s, 6.0 ps, 1.8%; branch 3 at q = (1/13, 0, 0), ×2, 34 cm⁻¹, 4.5 km/s, 2.7 ps, 1.7%; branch 3 at q = (0, 0, 1/5), ×2, 38 cm⁻¹, 5.9 km/s, 1.8 ps, 1.6%. The modes nearest Γ also stand for the longer waves that the mesh misses, so their shares, and those of the lowest frequencies, depend on the mesh. The four-phonon rates are sampled at random, so the lifetime and share of a mode that is scattered mostly that way can be far off.", "It would be 104% higher without four-phonon scattering, the same with one isotope of each element, and the same by relaxation times, which treat every collision as resisting the flow. The rise without four-phonon scattering is more than those collisions' share suggests, partly since it rests on modes with little other scattering, which are sampled coarsely. Tunnelling between modes gives 53% of it, or 0.55 W/(m K), which is left out of the shares of the heat above. Our own correction for the longest sound waves, which phono3py's mesh samples poorly, gives 7% of the conductivity. In grains of 100 nm, whose walls scatter every phonon, it is 0.99 W/(m K), or 95% as much. That includes 0.55 W/(m K) of tunnelling, which was calculated again with the walls' scattering added to the modes' widths. Of the heat in those grains, tunnelling aside, half is carried below 60 cm⁻¹ and nine tenths below 179, and the lowest three branches carry 69%. With tunnelling, the conductivity within such a grain is 0.84 W/(m K) along a, 1.12 along b and 0.99 along c. Tunnelling isn't calculated again for the mean values without four-phonon scattering and with one isotope of each element, but is held at 0.55 W/(m K).", "By the fitted force constants, the lowest optical mode at Γ is 61 cm⁻¹, moving the atoms mostly along a, with 45% of its kinetic energy on O (24% on O1 and 22% on O2), 36% on Na and 18% on C; and the lowest mode of the waves that double the cell, at q = (0, 0, 1/2), is 36 cm⁻¹, moving the atoms mostly along a, with 47% of its kinetic energy on O (24% on O2 and 23% on O1), 36% on Na and 17% on C. Under 40 cm⁻¹ the fit can be off by tens of cm⁻¹, and can hide a weak instability. A mode can be low because its atoms are heavy, so these shares needn't show which atom is held most loosely.", "At 600 K its phonons are strongly damped. Heat then also shifts their frequencies, which is left out, and can change the value by a third or more. The widths and the four-phonon share may be too high, and the conductivity too low, since the crystal has stiff bonds, with phonons up to 1739 cm⁻¹, and where such bonds swing, as in a molecular ion, this method can overstate four-phonon scattering.", "A separate calculation of its harmonic spectrum, by frozen waves, found no imaginary mode at its own wavevectors.", "The remaining notes are on the crystal's structure and ground state.", "Learned potentials relaxed some other structures of this formula and put them higher, and DFT didn't calculate them, so one may still be lower."]}, "run_times": {"this_property": ["Drawing of randomly displaced supercells: 1 s on 4 vCPUs (AMD EPYC).", "r²SCAN single point, 18 runs: from 14 s to 17 s (both of those: 48 atoms, 2×2×2 k-mesh) on 4 vCPUs (AMD EPYC), summing to 4.6 min.", "r²SCAN single point, 72 runs: from 5 s (64 atoms, 2×2×2 k-mesh) to 15 s (80 atoms, 2×2×2 k-mesh) on 16 vCPUs, summing to 10 min.", "r²SCAN DFPT permittivity and Born charges with their ground state (16 atoms, 56 k-points, further k-points of its own for the field's response): 9 s on 16 vCPUs (AMD EPYC).", "phono3py and FourPhonon, phonon Boltzmann transport with three-phonon scattering and randomly sampled four-phonon processes, after a fit of force constants to given forces (16 atoms, 585 three-phonon q-points): 8.9 min on 16 vCPUs (AMD EPYC).", "Together these used 5.4 vCPU-hours."]}}